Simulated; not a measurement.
{"formula": "Li5OsO5", "space_group": "C2/m", "property": "altermagnetism and spin splitting", "method": {"name": "r²SCAN", "program": "dft", "known_error": "Its classing of a given order agreed with a second analysis for all 137 antiferromagnets in our tests, so it is as sure as the calculated order and structure."}, "notes": ["The values leave out spin–orbit coupling.", "The remaining notes are on the crystal's structure and ground state.", "With spin–orbit coupling a gap in r²SCAN is usually too narrow, so it needn't be nearer the real one than the gap without.", "The magnetic orders were compared without spin–orbit coupling, which is strong on Os, and can change which is lowest.", "r²SCAN can choose the wrong magnetic order, or give one to a crystal that really has none."], "caution": "The crystal's structure or ground state is in some doubt; see the notes after the results.", "structure": {"cell": {"a": 9.688, "b": 3.847, "c": 5.792, "beta": 108.29}, "sites": [["Li", "2a", 0, 0, 0], ["Li", "4i", 0.2862, 0, 0.1522], ["Li", "4i", 0.305, 0, 0.6403], ["Os", "2c", 0, 0, 0.5], ["O", "2d", 0, 0.5, 0.5], ["O", "4i", 0.1457, 0, 0.3257], ["O", "4i", 0.1539, 0, 0.8191]], "relaxed_in": "r²SCAN", "starting_structure": "a calculated one, made by putting other elements into a structure from the Materials Project or the Crystallography Open Database and relaxing it with the learned potential PET-OMat"}, "values": {"is_altermagnet": false, "largest_spin_moment_within_a_sphere_μB": 1.22}, "ground_state": {"method": "r²SCAN", "program": "dft", "energy_above_hull_meV_per_atom": 0, "magnetic_order": "antiferromagnetic"}, "notes_on_the_results": {"notes": ["In the calculated order, spins are opposed in all of the Os–Os pairs at 3.85 Å and in half at 5.21 Å. The real crystal's pattern can be another.", "It isn't an altermagnet, since a translation takes one spin's atoms to the other's, which makes the two spins' bands the same at every k-point. None of the orders that were searched is one.", "The remaining notes are on the crystal's structure and ground state.", "Without a U, the gap in r²SCAN of a compound with moments on an open d shell can be several times too narrow."]}}